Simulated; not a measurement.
{"formula": "Pb2MoO5", "space_group": "C2/m", "property": "surface energy and band edges", "of": {"face": "(0 0 1)", "termination": "O, with Mo at 1.75 Å beneath it as cut"}, "method": {"name": "r²SCAN on a slab, with HSE06 for the band edges that are marked so", "program": "dft", "known_error": "In our tests on ten faces, ionisation energies were on average 0.4 eV off in HSE06 and 0.8 in r²SCAN, and up to 1.1 and 1.7 too low (MgO), and seven faces' affinities 0.3 and 0.4 eV off on average, and up to 0.9 and 1.2; the surface energy is untested."}, "notes": ["The band edges are the crystal's own, and leave out the face's states in the gap.", "The cut isn't flat, but goes round some atoms.", "The cut breaks 4.8 Pb–O (2.46 Å) bonds per nm², for the two new faces together.", "The slab is bare and stoichiometric. A learned potential (PET-OMat) chose its cut and starting positions, from which r²SCAN relaxed it, with its middle held. A reconstruction may have been missed.", "The remaining notes are on the crystal's structure and ground state.", "In a wide-gap oxide of Ti, V, Nb, Ta, Mo or W, the gap in r²SCAN is typically 0 to 15% below the measured edge of absorption, by our tests."], "values": {"surface_energy_J_per_m2": 0.39, "ionisation_energy_eV": 7.36, "electron_affinity_eV": 4.24, "ionisation_energy_hse06_eV": 7.76, "electron_affinity_hse06_eV": 3.98, "gap_at_face_eV": 3.01, "empty_surface_states_below_conduction_bottom_eV": 0.1, "tensile_surface_stress_averaged_over_directions_N_per_m": 0.2, "outer_atoms_move_out_from_slab_middle_A": {"O": -0.28}}, "structure": {"cell": {"a": 14.26, "b": 5.818, "c": 7.358, "beta": 113.52}, "sites": [["Pb", "4i", 0.0122, 0, 0.2545], ["Pb", "4i", 0.364, 0, 0.8868], ["Mo", "4i", 0.3312, 0, 0.3395], ["O", "4g", 0, 0.247, 0], ["O", "4i", 0.2008, 0, 0.3031], ["O", "4i", 0.4102, 0, 0.599], ["O", "8j", 0.1449, 0.2578, 0.7795]], "relaxed_in": "r²SCAN", "starting_structure": "a measured one from the Crystallography Open Database", "slab": {"atoms": 48, "thickness_A": 20.2, "surface_cell": {"a": 5.82, "b": 7.7, "gamma": 67.8}}}, "ground_state": {"method": "r²SCAN", "program": "dft", "energy_above_hull_meV_per_atom": 0, "magnetic_order": "none"}, "notes_on_the_results": {"notes": ["The values leave out spin–orbit coupling, which takes the crystal's gap from 3.11 to 3.06 eV, and can move both band edges."]}, "run_times": {"this_property": ["The learned potential PET-OMat, first guess at the structure, which DFT may not use (16 atoms): 9 s on 4 vCPUs (AMD EPYC).", "The learned potential PET-OMat, screening and relaxations of candidate slabs, 3 runs (at most 128 atoms): from 2.6 min (1 face) to 15 min (13 faces) on 16 vCPUs (AMD EPYC), summing to 21 min.", "r²SCAN relaxation in a fixed cell, 8 runs (cell with vacuum): from 16 s (32 atoms, 9 k-points, 6 steps) to 69 s (80 atoms, 6 k-points, 8 steps) on 16 vCPUs (AMD EPYC), summing to 4.4 min.", "r²SCAN single point, 10 runs (cell with vacuum): from 13 s (48 atoms, 4 k-points) to 39 s (80 atoms, 9 k-points) on 16 vCPUs (AMD EPYC), summing to 3.6 min.", "r²SCAN single point, 5 runs: from 10 s (16 atoms, 48 k-points) to 30 s (32 atoms, 9 k-points, cell with vacuum) on 4 vCPUs (AMD EPYC), summing to 96 s.", "r²SCAN single point with band energies, 4 runs (cell with vacuum): from 36 s (48 atoms, 12 k-points, bands at 22 k-points) to 85 s (80 atoms, 9 k-points, bands at 20 k-points) on 16 vCPUs (AMD EPYC), summing to 4.1 min.", "r²SCAN single point with band energies, 2 runs (16 atoms, bands at 1 k-point): 8 s (36 k-points) and 9 s (30 k-points) on 4 vCPUs (AMD EPYC).", "HSE06 single point with band energies (16 atoms, 30 k-points, bands at 1 k-point): 17 s on 16 vCPUs (Intel Xeon).", "HSE06 single point, 4 runs (cell with vacuum): from 46 s (32 atoms, 6 k-points) to 73 s (48 atoms, 4 k-points) on 16 vCPUs (AMD EPYC), summing to 4.2 min.", "Together these used 10 vCPU-hours.", "These runs were for 4 cuts of its faces together."]}}